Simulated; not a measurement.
{"material": "amorphous SiO₂/largely crystalline HfO₂ with an oxide layer of 50% Ca and 50% U", "family": "dipole layers between amorphous silica and largely crystalline hafnia", "design": {"dopant": "U", "codopant": "Ca", "share": 50}, "added_cations_1e14_per_cm2": {"Ca": 3.63, "U": 3.63}, "method": "Learned potentials made this structure. NEP89 quenched the two films, and PET-MAD relaxed them, and then, with every mass set to 25 u, melted the middle of the stack at 5000 K, held it at 3200 K for 4.5 ps, cooled it to 1400 K in 9 ps and then to 100 K, and relaxed it. r²SCAN at 500 eV (PAW, Γ point, dipole correction) then relaxed it for up to 12 steps, towards 0.12 eV/Å. Atoms tagged 0 stayed where the potentials put them, and those tagged 2 moved as one body. The undoped stacks' and crystalline oxides' values were calculated beforehand in the DFT code, with the same PAW files. A threshold shift is the vacuum step of a blank, which is the same stack with a layer of HfO₂, less this stack's.", "check_against_measurements": "This method missed its check: for six elements, differences between mean shifts were 0.32 V off, where 0.25 was allowed and predicting no change gives 0.44. That supports a large change's direction, and not its size. The other quantities are unchecked. No measured shift was compared for Ca. No measured shift was compared for U.", "limits": "There is no silicon channel, gate metal or fixed charge, and the layer was put at the interface by hand. The potentials have no explicit long-range electrostatics. PET-MAD's energies favour large dipoles more than r²SCAN's do, so it probably exaggerates differences between layers. The slab's free faces can set its gap. The melt's height is fixed by an assumed volume for each oxide, which the added thickness mostly repeats.", "note": "This is one small glass. Its step scatters from glass to glass by 0.6 to 1.2 V, depending on the layer, so only the mean of many is a prediction. A state's shares are as the DFT code divides it among the atoms, and another division would give other shares.", "zero_of_the_shifts": "The blank only adds HfO₂ to HfO₂, which should shift nothing, yet its vacuum step lies 0.26 ± 0.05 V from that of the stack with no layer, for an unknown cause. So the zero of these shifts is unsure by about that much, and those from the blank were mostly more negative than the measured ones.", "threshold_shift_of_all_cells_V": {"mean": -0.321, "standard_error": 0.074, "cells": 124, "mean_from_the_stack_with_no_layer": -0.041}, "r2SCAN": {"vacuum_step_hafnia_less_silica_eV": -1.613, "slab_gap_eV": 1.277, "highest_filled_state_shares": {"O": 0.94, "Si": 0.05, "Hf": 0.0, "U": 0.0, "Ca": 0.02}, "lowest_empty_state_shares": {"O": 0.1, "Si": 0.0, "Hf": 0.0, "U": 0.89, "Ca": 0.0}, "threshold_shift_V": 0.511, "largest_force_left_eV_per_angstrom": 0.087, "dopants": {"Ca": {"effective_coordination_number": 4.82, "oxygen_bond_angstrom": 2.3, "share_of_its_oxygens_on_Si": 0.53, "share_of_its_oxygens_on_Hf": 0.47}, "U": {"effective_coordination_number": 5.08, "oxygen_bond_angstrom": 2.056, "share_of_its_oxygens_on_Si": 0.36, "share_of_its_oxygens_on_Hf": 0.64}}, "Si_O_Si_bridges": 38, "oxygens_on_one_Si": 20, "O_O_bonds": 0}, "structure_from_the_learned_potentials": {"cell_angstrom": [10.5, 10.5, 30.0], "elements": "O Si O Si O O Si Si O Si O Si O O O O Si O O O O Si Si O O O Si O O O O O Si O O O O Si O O O O Si O O Si Si Si O O O Si O O Si O O O O O O Si Si O O O O O Si Si Si Si O O O O O Hf O Hf O Hf O O O O Hf O O O Hf O O O Hf Hf O O O O O Hf O O O Hf O O O O O Hf Hf Hf Hf Hf Hf O O Hf O O O O Hf Hf O Hf O O Hf O Hf O O O O Hf Hf Hf O O O O U O Ca O O O O Ca O O O O U O Ca Ca O O O O O O U U", "tags": "110001111000001110101000011001101010100010010100000011001001111111111100121211121111221212211211111221221222122112122122212212122222111122121211111111111111111111111111", "positions_angstrom": [[0.268, 4.927, 14.539], [10.464, 1.943, 11.216], [5.775, 4.204, 5.704], [0.482, 7.724, 6.348], [7.397, 4.171, 7.714], [2.6, 3.772, 10.11], [5.865, 0.888, 10.319], [2.862, 9.738, 15.662], [9.815, 1.109, 12.414], [7.151, 4.893, 6.267], [1.87, 5.605, 8.583], [2.647, 4.184, 8.593], [4.549, 8.046, 6.605], [10.038, 4.964, 7.579], [7.819, 4.645, 10.881], [5.548, 5.81, 11.141], [5.781, 7.014, 10.082], [0.224, 9.252, 5.803], [7.286, 7.769, 10.046], [6.677, 8.81, 7.718], [1.936, 9.886, 14.369], [1.114, 0.074, 6.256], [10.056, 5.0, 5.948], [2.691, 8.866, 8.508], [0.391, 0.531, 7.624], [10.137, 3.538, 11.192], [2.613, 3.263, 11.622], [0.072, 7.45, 7.923], [1.223, 1.496, 5.474], [10.082, 5.884, 10.024], [8.134, 5.448, 14.603], [8.544, 4.627, 5.443], [3.53, 9.353, 9.898], [0.797, 4.043, 5.467], [2.234, 6.643, 13.839], [3.434, 2.932, 5.759], [6.54, 2.362, 9.73], [5.918, 7.465, 7.236], [4.088, 4.281, 7.858], [10.306, 6.548, 5.465], [5.91, 9.414, 17.146], [8.363, 1.619, 7.809], [0.286, 5.98, 8.604], [1.602, 1.953, 11.612], [2.669, 10.062, 6.309], [0.331, 1.777, 17.51], [9.507, 0.617, 8.431], [7.537, 9.067, 9.064], [5.611, 6.534, 8.529], [2.092, 7.518, 6.296], [8.942, 9.605, 8.536], [4.738, 3.371, 6.661], [1.923, 9.049, 16.812], [9.978, 1.283, 9.831], [7.131, 2.637, 8.199], [1.788, 3.089, 7.721], [9.543, 5.906, 12.474], [5.706, 2.26, 7.432], [6.842, 6.506, 6.299], [3.188, 2.087, 14.149], [4.477, 0.261, 9.714], [5.743, 8.862, 15.606], [9.604, 5.989, 14.098], [7.737, 3.072, 12.934], [9.201, 1.722, 17.502], [2.528, 9.485, 11.091], [2.013, 4.248, 12.725], [4.664, 8.191, 10.326], [1.843, 5.153, 14.081], [9.382, 4.972, 11.167], [1.808, 2.898, 6.083], [3.081, 8.616, 6.943], [6.334, 7.392, 15.542], [2.056, 9.065, 24.553], [7.154, 0.315, 18.788], [5.556, 9.063, 24.549], [5.542, 0.506, 20.837], [0.128, 7.014, 20.321], [8.912, 8.054, 20.314], [3.807, 2.666, 24.115], [2.251, 5.466, 20.95], [2.042, 9.365, 19.008], [3.796, 8.333, 18.854], [5.742, 8.152, 20.403], [3.809, 4.135, 22.724], [7.308, 4.134, 22.733], [7.405, 6.874, 20.482], [2.065, 6.622, 24.497], [9.009, 5.559, 20.884], [0.306, 4.138, 22.736], [7.306, 2.661, 24.119], [1.987, 7.996, 20.574], [0.772, 0.58, 18.576], [9.056, 6.621, 24.504], [3.798, 6.946, 20.412], [0.254, 1.55, 20.422], [5.974, 1.259, 11.871], [1.936, 2.746, 20.594], [7.066, 5.971, 18.667], [2.06, 3.814, 24.545], [7.31, 1.409, 22.533], [7.379, 3.422, 14.987], [3.815, 6.664, 22.538], [0.299, 1.412, 22.538], [3.683, 5.632, 18.828], [5.559, 5.253, 23.021], [0.304, 9.384, 22.739], [7.309, 6.662, 22.542], [0.53, 5.557, 18.998], [3.805, 9.383, 22.732], [9.054, 3.813, 24.553], [2.062, 4.34, 19.282], [3.604, 1.517, 20.51], [3.808, 7.915, 24.125], [10.341, 8.209, 16.586], [0.306, 7.917, 24.132], [9.056, 5.254, 23.028], [1.981, 0.164, 20.868], [5.558, 1.37, 24.485], [7.307, 7.914, 24.129], [3.805, 1.409, 22.533], [9.133, 0.266, 20.916], [7.309, 9.381, 22.734], [5.558, 6.619, 24.498], [7.424, 6.07, 16.568], [0.305, 2.666, 24.123], [5.683, 3.938, 13.99], [5.557, 10.497, 23.016], [0.308, 6.664, 22.547], [9.054, 9.065, 24.557], [2.055, 0.001, 23.022], [5.554, 3.812, 24.545], [5.388, 9.666, 19.11], [3.738, 0.341, 18.926], [9.089, 9.737, 16.494], [8.106, 4.159, 16.707], [2.055, 1.374, 24.489], [9.055, 0.001, 23.022], [7.57, 1.469, 20.418], [2.06, 5.254, 23.023], [4.397, 3.277, 20.061], [9.053, 1.371, 24.496], [0.579, 3.055, 18.489], [5.527, 5.561, 20.82], [5.452, 4.409, 18.779], [0.415, 8.24, 18.599], [9.088, 4.276, 18.789], [6.256, 2.054, 16.314], [4.173, 8.856, 15.129], [8.382, 1.612, 14.957], [6.658, 9.98, 14.836], [2.937, 8.419, 12.93], [4.231, 3.173, 11.821], [6.903, 3.108, 19.263], [9.963, 7.439, 14.732], [1.133, 1.885, 16.134], [6.178, 3.817, 11.954], [9.162, 2.718, 20.422], [7.743, 0.552, 13.009], [0.954, 1.275, 13.917], [5.583, 4.823, 16.87], [3.566, 0.577, 16.275], [2.68, 4.448, 15.314], [3.332, 3.215, 17.725], [7.034, 10.318, 9.976], [9.076, 6.879, 17.211], [3.433, 2.63, 15.879], [7.622, 0.613, 16.608]]}, "structure_after_r2SCAN": {"cell_angstrom": [10.5, 10.5, 30.0], "elements": "O Si O Si O O Si Si O Si O Si O O O O Si O O O O Si Si O O O Si O O O O O Si O O O O Si O O O O Si O O Si Si Si O O O Si O O Si O O O O O O Si Si O O O O O Si Si Si Si O O O O O Hf O Hf O Hf O O O O Hf O O O Hf O O O Hf Hf O O O O O Hf O O O Hf O O O O O Hf Hf Hf Hf Hf Hf O O Hf O O O O Hf Hf O Hf O O Hf O Hf O O O O Hf Hf Hf O O O O U O Ca O O O O Ca O O O O U O Ca Ca O O O O O O U U", "tags": "110001111000001110101000011001101010100010010100000011001001111111111100121211121111221212211211111221221222122112122122212212122222111122121211111111111111111111111111", "positions_angstrom": [[0.399, 4.82, 14.55], [10.52, 1.902, 11.214], [5.775, 4.204, 5.704], [0.482, 7.724, 6.348], [7.397, 4.171, 7.714], [2.61, 3.778, 10.112], [5.868, 0.872, 10.321], [3.008, 9.578, 15.635], [9.901, 1.056, 12.42], [7.151, 4.893, 6.267], [1.87, 5.605, 8.583], [2.647, 4.184, 8.593], [4.549, 8.046, 6.605], [10.038, 4.964, 7.579], [7.884, 4.618, 10.908], [5.597, 5.8, 11.155], [5.789, 7.005, 10.082], [0.224, 9.252, 5.803], [7.288, 7.765, 10.041], [6.677, 8.81, 7.718], [2.11, 9.73, 14.326], [1.114, 0.074, 6.256], [10.056, 5.0, 5.948], [2.691, 8.866, 8.508], [0.391, 0.531, 7.624], [10.201, 3.498, 11.213], [2.677, 3.205, 11.594], [0.072, 7.45, 7.923], [1.223, 1.496, 5.474], [10.105, 5.863, 10.033], [8.27, 5.342, 14.607], [8.544, 4.627, 5.443], [3.524, 9.343, 9.898], [0.797, 4.043, 5.467], [2.385, 6.531, 13.858], [3.434, 2.932, 5.759], [6.543, 2.355, 9.735], [5.918, 7.465, 7.236], [4.088, 4.281, 7.858], [10.306, 6.548, 5.465], [6.077, 9.288, 17.132], [8.363, 1.619, 7.809], [0.286, 5.98, 8.604], [1.669, 1.897, 11.575], [2.669, 10.062, 6.309], [0.508, 1.678, 17.483], [9.507, 0.617, 8.431], [7.537, 9.067, 9.064], [5.611, 6.534, 8.529], [2.092, 7.518, 6.296], [8.942, 9.605, 8.536], [4.738, 3.371, 6.661], [2.063, 8.919, 16.796], [9.977, 1.27, 9.838], [7.131, 2.637, 8.199], [1.788, 3.089, 7.721], [9.661, 5.846, 12.496], [5.706, 2.26, 7.432], [6.842, 6.506, 6.299], [3.317, 1.974, 14.134], [4.485, 0.246, 9.722], [5.896, 8.726, 15.594], [9.74, 5.888, 14.116], [7.788, 2.983, 12.912], [9.377, 1.585, 17.417], [2.541, 9.464, 11.109], [2.131, 4.149, 12.751], [4.661, 8.174, 10.344], [1.974, 5.048, 14.106], [9.462, 4.935, 11.184], [1.808, 2.898, 6.083], [3.081, 8.616, 6.943], [6.506, 7.267, 15.519], [2.21, 8.991, 24.549], [7.271, 0.269, 18.735], [5.71, 8.988, 24.545], [5.695, 0.413, 20.823], [0.284, 6.91, 20.325], [9.069, 7.963, 20.299], [3.961, 2.591, 24.111], [2.412, 5.372, 20.936], [2.195, 9.265, 19.01], [3.948, 8.239, 18.854], [5.905, 8.061, 20.39], [3.963, 4.061, 22.72], [7.462, 4.059, 22.73], [7.57, 6.791, 20.487], [2.219, 6.548, 24.494], [9.166, 5.472, 20.872], [0.46, 4.064, 22.733], [7.46, 2.586, 24.116], [2.142, 7.907, 20.576], [0.936, 0.49, 18.555], [9.21, 6.547, 24.501], [3.941, 6.858, 20.411], [0.395, 1.438, 20.419], [6.012, 1.227, 11.876], [2.066, 2.639, 20.568], [7.21, 5.857, 18.665], [2.214, 3.739, 24.541], [7.464, 1.334, 22.53], [7.467, 3.335, 14.995], [3.969, 6.589, 22.535], [0.453, 1.338, 22.535], [3.845, 5.542, 18.804], [5.713, 5.178, 23.018], [0.458, 9.309, 22.736], [7.463, 6.587, 22.539], [0.704, 5.464, 18.997], [3.959, 9.309, 22.729], [9.208, 3.738, 24.549], [2.221, 4.23, 19.272], [3.744, 1.412, 20.508], [3.962, 7.84, 24.122], [10.482, 8.094, 16.618], [0.46, 7.842, 24.129], [9.21, 5.179, 23.025], [2.132, 0.069, 20.856], [5.712, 1.295, 24.481], [7.461, 7.839, 24.125], [3.959, 1.334, 22.53], [9.267, 0.174, 20.894], [7.463, 9.306, 22.731], [5.712, 6.545, 24.495], [7.584, 5.968, 16.575], [0.459, 2.591, 24.119], [5.789, 3.932, 13.922], [5.711, 10.423, 23.012], [0.462, 6.59, 22.544], [9.208, 8.99, 24.553], [2.209, -0.074, 23.018], [5.708, 3.737, 24.542], [5.534, 9.573, 19.1], [3.896, 0.248, 18.914], [9.216, 9.609, 16.464], [8.246, 4.042, 16.689], [2.209, 1.299, 24.486], [9.209, -0.074, 23.019], [7.715, 1.379, 20.413], [2.214, 5.18, 23.019], [4.49, 3.186, 20.034], [9.207, 1.296, 24.492], [0.729, 2.974, 18.427], [5.671, 5.464, 20.803], [5.597, 4.33, 18.788], [0.562, 8.151, 18.614], [9.253, 4.194, 18.769], [6.361, 1.968, 16.254], [4.325, 8.696, 15.136], [8.482, 1.53, 14.941], [6.793, 9.853, 14.811], [3.074, 8.276, 12.852], [4.306, 3.116, 11.735], [7.044, 3.032, 19.289], [10.11, 7.322, 14.77], [1.31, 1.758, 16.096], [6.245, 3.77, 11.929], [9.32, 2.614, 20.378], [7.816, 0.476, 12.95], [1.102, 1.1, 13.862], [5.746, 4.71, 16.85], [3.692, 0.434, 16.247], [2.804, 4.312, 15.326], [3.476, 3.081, 17.71], [7.044, 10.313, 9.984], [9.227, 6.756, 17.255], [3.569, 2.49, 15.867], [7.76, 0.506, 16.581]]}, "run_times": ["melt and quench of 2 cells with the learned potential PET-MAD, 64 runs (168 atoms): 3,967 to 7,503 s each on 4 vCPUs (AMD EPYC).", "r²SCAN relaxation, 128 runs (168 atoms): 435 to 2,648 s each on 16 vCPUs (AMD EPYC, Intel Xeon).", "HSE06 single point, 4 runs (168 atoms): 721 to 2,052 s each on 16 vCPUs (AMD EPYC, Intel Xeon)."]}